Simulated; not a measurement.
{"formula": "ZnSc2S4", "space_group": "Fd-3m", "property": "point defect", "of": {"defect": "interstitial H"}, "method": {"name": "r²SCAN supercell at one k-point, searched from several starting structures in PBEsol, corrected for its size, and set against HSE06's band edges", "program": "VASP 6.6.1, with our DFT code for the band edges and the permittivity, and pydefect 0.10.1 for the correction", "known_error": "Hydrogen's levels were 0.07 eV from measured ones on average in eight semiconductors; formation energies were 0.5 eV off for Schottky and Frenkel pairs, nearly all in halides, and a like calculation of neutral oxygen vacancies was 0.8 eV off."}, "notes": ["Charges from +1 to −1 were calculated, in a supercell of 56 atoms whose images lie 10.5 Å apart. There, at one mean-value k-point, away from Γ, VASP relaxed ten defect structures with PBEsol, and then, with r²SCAN, the best at each charge that the defect held. A relaxation stops, often at its first step in the second functional, once it is predicted to gain under 4 meV more in the first or 8 meV in the second, and that gain is counted. One that runs out of steps may have up to 50 meV left. The size correction (after Kumagai and Oba) uses a static permittivity of 15.4.", "H₂ is taken as no richer than at 1000 K and 1 bar, and all else is at 0 K. Steam and hydrogen's other gaseous compounds are counted only as solids at 0 K, so in a crystal that hydrogen reduces easily the true formation energy is higher.", "Only its likeliest places were calculated, so a lower one may have been missed. Only the nearest neighbours are listed, so longer bonds may be left out."], "caution": "The crystal's structure or ground state is in some doubt; see the notes after the results.", "structure": {"origin_choice": 2, "cell": {"a": 10.491}, "sites": [["Zn", "8a", 0.125, 0.125, 0.125], ["Sc", "16d", 0.5, 0.5, 0.5], ["S", "32e", 0.2545, 0.2545, 0.2545]], "relaxed_in": "r²SCAN", "starting_structure": "a calculated one from the Materials Project"}, "values": {"host_band_gap_eV": 1.57, "stable_charges": [1, 0], "transition_levels": [{"charges": "+1/0", "above_valence_band_eV": 1.55, "below_conduction_band_eV": 0.02, "kind": "shallow donor"}], "formation_energy_with_fermi_level_at_valence_band_top_eV": {"+1": 0.26, "0": 1.81, "-1": 3.5}, "formation_energy_with_fermi_level_in_mid_gap_eV": 1.04, "growth_for_these_energies": {"favours_the_defect": "most", "chemical_potentials_from_elements_at_0_K_eV": {"H": -0.71}, "in_equilibrium_with": ["H₂ gas at 1000 K and 1 bar"]}}, "ground_state": {"method": "r²SCAN", "program": "our DFT code", "energy_above_hull_meV_per_atom": 3, "magnetic_order": "none"}, "notes_on_the_results": {"notes": ["Aligned by the mean electrostatic potential, HSE06's valence-band top lies 0.35 eV below r²SCAN's, and its conduction-band bottom 0.28 eV above r²SCAN's, whose gap is 0.94 eV with the supercell's settings. Unless it is said below, a deep level stays put while those edges move, so its depth changes by that edge's shift.", "The level (+1/0) is shallow: no deeper state of its electron was found by a search that began in PBEsol, and a hydrogen-like model with a calculated band mass of 0.32 free-electron masses binds it by roughly 0.018 eV. No negative state was found to be stable in the gap (though the crossing (+1/−1) lies only 0.05 eV inside the conduction band).", "At a charge of +1, it has 1 S at 1.36 Å.", "At a charge of −1 it or the atoms near it can rearrange, but the best such structure that was found misses being stable by 0.12 eV where it comes nearest: it has 4 Sc at 2.08 to 2.13 Å and 4 S at 2.33 to 2.37 Å.", "The remaining notes are on the crystal's structure and ground state.", "Learned potentials relaxed some other structures of this formula and put them higher, and DFT didn't calculate them, so one may still be lower.", "At its size, the gap in r²SCAN is typically 20 to 40% too narrow, by our tests, and can be under half the real one."]}, "run_times": {"this_property": ["Our DFT code, r²SCAN single point (14 atoms, 3×3×3 k-mesh): 7 s on 4 vCPUs (AMD EPYC).", "Our DFT code, HSE06 single point (14 atoms, 4×4×4 k-mesh): 33 s on 16 vCPUs (AMD EPYC).", "Our DFT code, r²SCAN single point with band energies (14 atoms, 4×4×4 k-mesh, bands at 4 k-points): 10 s on 4 vCPUs (AMD EPYC).", "Our DFT code, r²SCAN DFPT Γ-point phonons, permittivity and Born charges with their ground state (14 atoms, 5×5×5 k-mesh, further k-points of its own for the field's response): 49 s on 16 vCPUs (AMD EPYC).", "pydefect, finite-size charge corrections, 10 runs: 2 to 3 s each on 4 vCPUs (Intel Xeon), summing to 21 s.", "Its runs, timed or not, include those on the perfect crystal, and any on an element, but not those behind its hull of competing phases."]}}